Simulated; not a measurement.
{"formula": "BaTiO3", "space_group": "R3m", "property": "a dopant's or impurity's charge states, levels and formation energy", "of": {"defect": "Cr on Ti's site"}, "series": ["Guests on Ti's site in BaTiO3 (R3m)", "Cr on Ti's site in different crystals"], "results": {"r²SCAN": {"method": {"name": "r²SCAN supercell at one k-point, searched from several starting structures in PBEsol, corrected for its size, and set against HSE06's band edges", "program": "VASP 6.6.1 for the supercells and the alignment of the band edges, and our DFT code for the host's permittivities, gap in HSE06 and competing phases, with our own scripts for the search, the relaxations and the size correction", "known_error": "As it's run here, against 45 measured levels of 3d metals on a site (19 in Si or Ge), this method was 0.21 eV off on average, or 17% of the gap (101% at worst), and mostly too high, where guessing mid-gap is 24% off. Any that it didn't find in the gap (8) count as at its edge. That missed our pass mark, since it often mistook the change from one guest to another. As it's run here, 30 levels of 3d metals were 0.19 eV from measured ones on average, or 22% of their mean depth, and mostly too high. Any that it didn't find in the gap (1) count as at its edge. The tests of the method as it's run here weren't blind: the calculation, and our rules for which values count, were refined after results on those cases had been seen, though nothing was fitted to them. With earlier builds and no larger supercell, a blind test passed our mark on 28 levels of Ti to Cu, nearly all in tetrahedral semiconductors, whose depths were 0.18 eV from measured ones on average (21% of the mean depth), though both in gaps of over 3.5 eV were 0.8 eV too high. Formation energies were checked only for 8 interstitial 3d metals in Si, and were 0.43 eV (16%) from measured ones on average, and mostly too low.", "formation_energies": "They are VASP's, and aren't shifted to our DFT code's, since no repeat in that code gave one. Only one of the host's elements is set by our DFT code's formation energy of the host. VASP's PAW files here are lighter, and on 247 binary compounds such files' formation energies differed from our DFT code's by 2% on average, but by up to 0.6 eV an ion in oxides."}, "values": {"stable_charges": null, "transition_levels": null, "formation_energy_with_fermi_level_at_valence_band_top_eV": null, "formation_energy_with_fermi_level_in_mid_gap_eV": null}}, "HSE06": {"method": {"name": "HSE06 supercell at one k-point, with the atoms relaxed from where r²SCAN left them after a search in PBEsol, and corrected for its size", "program": "Our DFT code, after the semilocal runs in VASP 6.6.1, with our own scripts for the search, the relaxations and the size correction", "known_error": "As it's run here, against 45 measured levels of 3d metals on a site (19 in Si or Ge), this method was 0.18 eV off on average, or 16% of the gap (101% at worst), where guessing mid-gap is 24% off. Any that it didn't find in the gap (7) count as at its edge. That missed our pass mark, since it often mistook the change from one guest to another. As it's run here, 30 levels of 3d metals were 0.18 eV from measured ones on average, or 21% of their mean depth. Any that it didn't find in the gap (5) count as at its edge. The tests of the method as it's run here weren't blind: the calculation, and our rules for which values count, were refined after results on those cases had been seen, though nothing was fitted to them."}, "values": {"stable_charges": null, "transition_levels": null}}, "DD-RSH-CAM": {"method": {"name": "DD-RSH-CAM supercell at one k-point, with the atoms relaxed from where r²SCAN left them after a search in PBEsol, and corrected for its size", "program": "Our DFT code, after the semilocal runs in VASP 6.6.1, with our own scripts for the search, the relaxations and the size correction", "known_error": "As it's run here, against 42 measured levels of 3d metals on a site (19 in Si or Ge), this method was 0.23 eV off on average, or 19% of the gap (89% at worst), where guessing mid-gap is 24% off. Any that it didn't find in the gap (7) count as at its edge. That missed our pass mark, since it often mistook the change from one guest to another. It gave no value for 3 more. As it's run here, 27 levels of 3d metals were 0.44 eV from measured ones on average, or 51% of their mean depth. We count that as a miss. Any that it didn't find in the gap (7) count as at its edge. It gave no value for 3 more, which may be the harder ones. The tests of the method as it's run here weren't blind: the calculation, and our rules for which values count, were refined after results on those cases had been seen, though nothing was fitted to them."}, "values": {"stable_charges": null, "transition_levels": null}}}, "agreement": "No functional gave this defect settled charges or levels, so there are none to compare.", "explaining_quantities": {"about": "These are for the first supercell, and the charges that came out stable, except those whose energy is only an estimate. Each functional relaxes from the last one's structure, and stops once it's predicted to gain under 8 meV more (16 in r²SCAN, after its first step), so distances may be a few hundredths of an Å off its own minimum, or still the last one's. One k-point can split bonds that should be equal, by as much as 6% for a soft centre in a narrow gap, and so a splitting of that size doesn't show a real distortion. A guest's move off its site may be false too. Orbitals are Kohn–Sham ones at the supercell's one k-point, which misses the band edges, and count from that functional's own valence-band top with no correction for the cell's charge, so they aren't transition levels. The nearest atoms needn't all be bonded.", "host_band_edges_on_r²SCAN's_structure_with_the_mean_potentials_aligned": {"r²SCAN": {"valence_band_top_eV": 0.0, "conduction_band_bottom_eV": 2.83}, "HSE06": {"valence_band_top_eV": -0.73, "conduction_band_bottom_eV": 3.23}}, "r²SCAN": {"moments_and_shares": "within VASP's atomic spheres", "nearest_atoms_of_the_replaced_atom_Å": {"O": [1.89, 1.89, 1.9, 2.13, 2.14, 2.14]}, "by_charge": {"+2": {"is_settled": false, "nearest_atoms_Å": {"O": [1.69, 1.69, 1.74, 1.75, 2.25, 2.26]}, "guest_off_its_site_Å": 0.15, "largest_move_of_a_host_atom_Å": 0.33, "the_cell's_moment_μB": 0, "highest_filled_orbital": {"eV": -0.07, "percent_on_the_guest": 0}, "lowest_empty_orbital": {"eV": 1.06, "percent_on_the_guest": 68}}, "+1": {"is_settled": false, "nearest_atoms_Å": {"O": [1.76, 1.77, 1.79, 1.79, 2.25, 2.25]}, "guest_off_its_site_Å": 0.12, "largest_move_of_a_host_atom_Å": 0.31, "the_cell's_moment_μB": 1, "moment_on_the_guest_μB": 0.98, "highest_filled_orbital": {"eV": 0.58, "percent_on_the_guest": 59}, "lowest_empty_orbital": {"eV": 1.53, "percent_on_the_guest": 69}}, "-1": {"is_settled": false, "nearest_atoms_Å": {"O": [2.01, 2.02, 2.03, 2.07, 2.07, 2.07]}, "guest_off_its_site_Å": 0.1, "largest_move_of_a_host_atom_Å": 0.08, "the_cell's_moment_μB": 3, "moment_on_the_guest_μB": 2.57, "highest_filled_orbital": {"eV": 0.59, "percent_on_the_guest": 66}, "lowest_empty_orbital": {"eV": 2.77, "percent_on_the_guest": 2}}}}, "HSE06": {"moments_and_shares": "Hirshfeld's and Voronoi's, in our DFT code", "nearest_atoms_of_the_replaced_atom_Å": {"O": [1.85, 1.85, 1.86, 2.18, 2.19, 2.19]}, "by_charge": {"+2": {"is_settled": false, "nearest_atoms_Å": {"O": [1.65, 1.65, 1.69, 1.72, 2.36, 2.36]}, "guest_off_its_site_Å": 0.19, "largest_move_of_a_host_atom_Å": 0.4, "the_cell's_moment_μB": 0, "highest_filled_orbital": {"eV": -0.08, "percent_on_the_guest": 0}, "lowest_empty_orbital": {"eV": 2.39, "percent_on_the_guest": 62}}, "+1": {"is_settled": false, "nearest_atoms_Å": {"O": [1.72, 1.75, 1.75, 1.76, 2.35, 2.35]}, "guest_off_its_site_Å": 0.17, "largest_move_of_a_host_atom_Å": 0.33, "the_cell's_moment_μB": 1, "moment_on_the_guest_μB": 0.97, "highest_filled_orbital": {"eV": 0.06, "percent_on_the_guest": 36}, "lowest_empty_orbital": {"eV": 2.98, "percent_on_the_guest": 61}}, "0": {"is_settled": false, "nearest_atoms_Å": {"O": [1.77, 1.77, 1.95, 2.14, 2.14, 2.14]}, "guest_off_its_site_Å": 0.05, "largest_move_of_a_host_atom_Å": 0.11, "the_cell's_moment_μB": 2, "moment_on_the_guest_μB": 1.88, "highest_filled_orbital": {"eV": 0.13, "percent_on_the_guest": 37}, "lowest_empty_orbital": {"eV": 2.96, "percent_on_the_guest": 64}}, "-1": {"is_settled": false, "nearest_atoms_Å": {"O": [2.0, 2.0, 2.01, 2.09, 2.1, 2.1]}, "guest_off_its_site_Å": 0.12, "largest_move_of_a_host_atom_Å": 0.1, "the_cell's_moment_μB": 3, "moment_on_the_guest_μB": 2.73, "highest_filled_orbital": {"eV": 0.19, "percent_on_the_guest": 42}, "lowest_empty_orbital": {"eV": 4.2, "percent_on_the_guest": 2}}}}, "DD-RSH-CAM": {"moments_and_shares": "Hirshfeld's and Voronoi's, in our DFT code", "nearest_atoms_of_the_replaced_atom_Å": {"O": [1.84, 1.84, 1.85, 2.19, 2.2, 2.2]}, "by_charge": {"+2": {"is_settled": false, "nearest_atoms_Å": {"O": [1.62, 1.62, 1.65, 1.66, 2.48, 2.49]}, "guest_off_its_site_Å": 0.25, "largest_move_of_a_host_atom_Å": 0.5, "the_cell's_moment_μB": 0, "highest_filled_orbital": {"eV": -0.05, "percent_on_the_guest": 0}, "lowest_empty_orbital": {"eV": 3.45, "percent_on_the_guest": 63}}, "+1": {"is_settled": false, "nearest_atoms_Å": {"O": [1.69, 1.72, 1.73, 1.73, 2.42, 2.42]}, "guest_off_its_site_Å": 0.21, "largest_move_of_a_host_atom_Å": 0.38, "the_cell's_moment_μB": 1, "moment_on_the_guest_μB": 1.08, "highest_filled_orbital": {"eV": -0.08, "percent_on_the_guest": 0}, "lowest_empty_orbital": {"eV": 4.0, "percent_on_the_guest": 60}}, "-1": {"is_settled": false, "nearest_atoms_Å": {"O": [2.01, 2.01, 2.02, 2.1, 2.1, 2.11]}, "guest_off_its_site_Å": 0.11, "largest_move_of_a_host_atom_Å": 0.12, "the_cell's_moment_μB": 3, "moment_on_the_guest_μB": 2.79, "highest_filled_orbital": {"eV": -0.14, "percent_on_the_guest": 0}, "lowest_empty_orbital": {"eV": 5.24, "percent_on_the_guest": 2}}}}}, "structure": {"host": {"relaxed_in": "r²SCAN", "relaxed_by": "our DFT code", "cell": {"a": 5.68, "c": 6.994}, "sites": [["Ba", "3a", 0, 0, 0], ["Ti", "3a", 0, 0, 0.4865], ["O", "9b", 0.1634, 0.8366, 0.3496]], "starting_structure": "a measured one from the Crystallography Open Database"}, "defect_in_r²SCAN": {"supercell_vectors_Å": [[-5.68, 6.558, -4.663], [2.84, 8.198, 4.663], [5.68, 6.558, -4.663]], "the_16_nearest_atoms_from_the_guest_by_charge_Å": {"+2, not settled": [["O", -1.3, -0.62, -0.88], ["O", 1.31, -0.61, -0.88], ["O", 0.0, 1.58, -0.73], ["O", 0.01, -1.23, 1.25], ["O", -1.47, 0.98, 1.39], ["O", 1.48, 0.98, 1.39], ["Ba", 0.01, -3.2, -1.02], ["Ba", 0.01, 0.14, -3.41], ["Ba", -2.81, -1.5, 1.33], ["Ba", 2.83, -1.5, 1.31], ["Ba", -2.82, 1.77, -1.02], ["Ba", 2.84, 1.78, -1.01], ["Ba", 0.0, 0.17, 3.61], ["Ba", 0.01, 3.39, 1.33], ["Ti", -2.91, -1.56, -2.31], ["Ti", 2.91, -1.55, -2.32]], "+1, not settled": [["O", 0.0, 1.58, -0.79], ["O", 0.0, -1.27, 1.23], ["O", 1.34, -0.69, -0.97], ["O", -1.34, -0.69, -0.97], ["O", 1.49, 0.96, 1.38], ["O", -1.5, 0.96, 1.38], ["Ba", 0.0, -3.19, -1.03], ["Ba", 0.0, 0.12, -3.38], ["Ba", 2.81, -1.52, 1.29], ["Ba", -2.81, -1.52, 1.29], ["Ba", -2.81, 1.73, -1.03], ["Ba", 2.81, 1.74, -1.02], ["Ba", 0.0, 3.37, 1.3], ["Ba", 0.0, 0.13, 3.61], ["Ti", -2.85, -1.56, -2.31], ["Ti", 2.85, -1.56, -2.32]], "-1, not settled": [["O", -1.43, -0.83, -1.15], ["O", 1.44, -0.83, -1.14], ["O", 0.0, 1.68, -1.14], ["O", -1.44, 0.84, 1.23], ["O", 1.44, 0.84, 1.22], ["O", 0.01, -1.66, 1.23], ["Ba", 0.0, -3.25, -1.16], ["Ba", -2.82, 1.63, -1.16], ["Ba", 0.0, 0.01, -3.46], ["Ba", -2.83, -1.64, 1.14], ["Ba", 2.83, 1.62, -1.16], ["Ba", 2.84, -1.63, 1.16], ["Ba", -0.01, 3.29, 1.15], ["Ba", 0.01, 0.0, 3.5], ["Ti", -2.82, 1.63, 2.24], ["Ti", 2.83, 1.64, 2.24]]}}}, "notes": {"on all the methods": ["Charges from +2 to −2 were calculated, in a supercell of 60 atoms whose images lie 9.8 Å apart. There, at one mean-value k-point, away from Γ, VASP relaxed 32 defect structures with PBEsol, and then, with r²SCAN, the best at each charge that the defect held. A relaxation stops, often at its first step in the second functional, once it is predicted to gain under 4 meV more in the first or 8 meV in the second (16 after its first step), and that gain is counted. One that runs out of steps may have up to 50 meV left. The size correction (after Kumagai and Oba) uses a static permittivity of 24 to 47 by axis.", "Only the nearest neighbours are listed, so longer bonds may be left out.", "Every value leaves out spin–orbit coupling, which in r²SCAN hardly changes the host's gap.", "The host was relaxed with its symmetry kept. On a coarser k-mesh that both codes took, VASP's gap with the supercell's PAW files differs from our DFT code's in HSE06 by −0.079 eV (−2.0%), and in DD-RSH-CAM by −0.089 eV (−1.8%). The conduction-band bottom is set by our DFT code's gap, so depths below it from VASP's cells would change by as much against VASP's own.", "DD-RSH-CAM's share of exact exchange comes from the electronic permittivity in r²SCAN, and wasn't made self-consistent. Fitted to the screening in the random-phase approximation on r²SCAN's bands, its inverse range is 1.46 Å⁻¹.", "The search can miss a lower structure. In the quickest 59 settled defects of a random sample, twelve further random starting structures at each charge that they held lowered the least energy at some Fermi level by over 0.1 eV in 8, in r²SCAN's first supercell, and by up to 1.3 eV (26% of that gap). This record's search had no such random structures.", "To scale any error here, 0.1 eV is 2.5% of this crystal's gap in HSE06. The tests and other runs of ours that the methods' notes cite mostly used earlier builds of the programs."], "on r²SCAN": ["The band edges are HSE06's, by our DFT code, 4.0 eV apart, with the top placed by VASP. Aligned by the mean electrostatic potential, HSE06's valence-band top lies 0.73 eV below r²SCAN's, and its conduction-band bottom 0.41 eV above r²SCAN's, whose gap is 2.83 eV with the supercell's settings. Unless it is said below, a deep level stays put while those edges move, so its depth changes by that edge's shift.", "The defect's levels aren't settled, since at a charge of −2 a run didn't finish or didn't settle.", "The study goes on without counting those runs of the defect, so none of the numbers below is settled. That leaves no calculated state at a charge of −2, though one there may be stable. It may lie far lower, so any formation energy below may be far too high, and any charge beyond those that were calculated is a guess. As the Fermi level rises through the gap, the defect's charge goes from +2 to +1, then −1. (+2/+1) lies 1.42 eV above the valence-band top and 2.54 eV below the conduction-band bottom. (+1/−1) lies 1.72 eV above the valence-band top and 2.24 eV below the conduction-band bottom. It takes more than one electron at once, but there the charge 0 lies 0.02 eV higher, so near that a negative U isn't shown.", "At a charge of +2, it has 6 O at 1.69 to 2.26 Å, where Ti had 6 O at 1.87 to 2.16 Å. At a charge of +1, with one unpaired electron and 77% of the atoms' spin on one Cr, it has 6 O at 1.76 to 2.25 Å, where Ti had 6 O at 1.87 to 2.16 Å. At a charge of −1, with three unpaired electrons and 96% of the atoms' spin on one Cr, it has 6 O at 2.01 to 2.07 Å, where Ti had 6 O at 1.87 to 2.16 Å.", "Formation energy, not settled: 0.17 eV with the Fermi level in mid-gap (−2.70 eV at the valence-band top and −1.81 eV at the conduction-band bottom), under the conditions of growth that favour the defect most, with chemical potentials, counted from the elements at 0 K, of −2.79 eV for Cr and −6.36 eV for Ti, in equilibrium with solid Cr₂O₃ from the Materials Project, solid Ba₅Cr₅O₁₄ from the Materials Project and solid Ba₃Cr₂O₈ from the Materials Project. Where the energy is below zero, the defect would form until it had moved the Fermi level.", "At a charge of +1 the defect can capture an electron from the conduction-band bottom, which frees 2.22 eV. Its luminescence isn't settled, since its levels aren't, so these numbers are only for information. The atoms then move, by 2.7 amu^½ Å in mass-weighted distance, and give 1.07 eV to phonons, so the emission peaks at 1.16 eV. Of that relaxation, 0.32 eV is the correction for the cell's size, mostly for the ions' polarisation beyond it. The motion and its forces are only those within the cell. By the forces that set off that motion, the phonons' mean energy is 67 meV, and so the Huang–Rhys factor is 16. That makes the band 0.63 eV wide at half its height in the cold, and 0.68 eV at 300 K. The two states' parabolas cross 0.31 eV up, which is the classical barrier to capture without light. Any error in HSE06's gap passes into these energies. This capture is at the level (+1/0), 1.74 eV above the valence-band top and 2.22 eV below the conduction-band bottom. That isn't among the levels above, since the state at a charge of 0 misses being stable by 0.02 eV where it comes nearest. In that state, with two unpaired electrons and 92% of the atoms' spin on one Cr, it has 6 O at 1.81 to 2.10 Å, where Ti had 6 O at 1.87 to 2.16 Å.", "At a charge of 0 at least one starting structure didn't settle, or moved atoms too far out for this cell, and is left out. Where Cr has a partly filled d or f shell, its levels are less sure, since r²SCAN misplaces such a shell.", "The chemical potentials rest on energies at 0 K in r²SCAN, by our DFT code, of the elements, the host and any competing phases, each relaxed within its symmetry and searched for lower magnetic states in small cells. Those phases were picked from lists of known and predicted crystals by earlier calculations and learned potentials' estimates, so one may have been missed. Unmeasured cells that seem to be only the host with a little of the guest weren't counted."], "on HSE06": ["The defect's levels aren't settled, since at a charge of −2 a run didn't finish or didn't settle. The study goes on without counting those runs of the defect, so none of the numbers below is settled. That leaves no calculated state at a charge of −2, though one there may be stable. It may lie far lower, so any formation energy below may be far too high, and any charge beyond those that were calculated is a guess.", "Our DFT code then relaxed the perfect cell and four of the defect's structures in HSE06, on the same lattice. The perfect cell's atoms moved by up to 0.04 Å, which gained 0.23 eV, and the defect's structures were given the same moves beforehand. The valence-band top and the gap of 4.16 eV are HSE06's by our DFT code for the crystal's own cell, whose atoms were relaxed likewise, but on a k-mesh and with its symmetry kept. That widened the gap by 0.20 eV.", "At each structure's end our DFT code searched for a lower electronic state, with the net spin free. The atoms were held in that search, so it can miss a state that is lower only once they have moved. For the states that count it found none more than 0.03 eV lower.", "As the Fermi level rises through the gap, the defect's charge goes from +2 to +1, then 0, then −1. (+2/+1) lies 0.97 eV above the valence-band top and 3.19 eV below the conduction-band bottom. (+1/0) lies 1.41 eV above the valence-band top and 2.75 eV below the conduction-band bottom. (0/−1) lies 1.43 eV above the valence-band top and 2.72 eV below the conduction-band bottom.", "Counting from the valence-band top, the study from r²SCAN's energies, in HSE06's gap of 3.96 eV on r²SCAN's structure, has (+2/+1) at 1.42 eV; (+1/−1) at 1.72 eV.", "At a charge of +2, it has 6 O at 1.65 to 2.36 Å, where Ti had 6 O at 1.83 to 2.22 Å. At a charge of +1, with one unpaired electron and 77% of the atoms' spin on one Cr, it has 6 O at 1.72 to 2.35 Å, where Ti had 6 O at 1.83 to 2.22 Å. At a charge of 0, with two unpaired electrons and 93% of the atoms' spin on one Cr, it has 6 O at 1.77 to 2.14 Å, where Ti had 6 O at 1.83 to 2.22 Å. At a charge of −1, with three unpaired electrons and 91% of the atoms' spin on one Cr, it has 6 O at 2.00 to 2.10 Å, where Ti had 6 O at 1.83 to 2.22 Å.", "The defect's own relaxation in HSE06 gained 0.12 eV at +2, 0.08 eV at +1, 0.01 eV at 0 and 0.04 eV at −1.", "At a charge of 0 the defect can capture an electron from the conduction-band bottom, which frees 2.72 eV. Its luminescence isn't settled, since its levels aren't, so these numbers are only for information. The atoms then move, by 2.1 amu^½ Å in mass-weighted distance, and give 1.42 eV to phonons, so the emission peaks at 1.31 eV. Of that relaxation, 0.42 eV is the correction for the cell's size, mostly for the ions' polarisation beyond it. The motion and its forces are only those within the cell. By the forces that set off that motion, the phonons' mean energy is 75 meV, and so the Huang–Rhys factor is 19. That makes the band 0.77 eV wide at half its height in the cold, and 0.81 eV at 300 K. The two states' parabolas cross 0.30 eV up, which is the classical barrier to capture without light. Any error in HSE06's gap passes into these energies.", "At a charge of 0 at least one starting structure didn't settle, or moved atoms too far out for this cell, and is left out. Where Cr has a partly filled d or f shell, its levels are less sure, since its starting structures and spins come from semilocal functionals, and a hybrid too can misplace such a shell."], "on DD-RSH-CAM": ["The defect's levels aren't settled, since at a charge of −2 a run didn't finish or didn't settle. The study goes on without counting those runs of the defect, so none of the numbers below is settled. That leaves no calculated state at a charge of −2, though one there may be stable. It may lie far lower, so any formation energy below may be far too high, and any charge beyond those that were calculated is a guess.", "Our DFT code then relaxed the perfect cell and four of the defect's structures in DD-RSH-CAM, on the same lattice. The perfect cell's atoms moved by up to 0.04 Å, which gained 0.33 eV, and the defect's structures were given the same moves beforehand. The valence-band top and the gap of 5.19 eV are DD-RSH-CAM's by our DFT code for the crystal's own cell, whose atoms were relaxed likewise, but on a k-mesh and with its symmetry kept. That widened the gap by 0.26 eV. DD-RSH-CAM's share of exact exchange falls from 100% at short range to 19% at long range, which is the inverse of the crystal's electronic permittivity, and is half way between at 0.3 Å. Where a band edge is made of d levels whose shell isn't full, DD-RSH-CAM's gap can be far too wide: by 1 to 3 eV in the monoxides from MnO to NiO (Liu et al., 2020, J. Phys.: Condens. Matter 32, 015502). In our tests it is 0.7 eV too wide in TiO₂, whose shell is empty, and in LiCoO₂, whose cobalt has no moment, it is 6.5 eV where HSE06 gives 4.2.", "At each structure's end our DFT code searched for a lower electronic state, with the net spin free. The atoms were held in that search, so it can miss a state that is lower only once they have moved. For the states that count it found none more than 0.03 eV lower.", "As the Fermi level rises through the gap, the defect's charge goes from +2 to +1, then −1. (+2/+1) lies 0.82 eV above the valence-band top and 4.37 eV below the conduction-band bottom. (+1/−1) lies 1.27 eV above the valence-band top and 3.92 eV below the conduction-band bottom. It takes more than one electron at once, but there the charge 0 lies 0.01 eV higher, so near that a negative U isn't shown.", "Counting from the valence-band top, the study from r²SCAN's energies, in HSE06's gap of 4.0 eV, has (+2/+1) at 1.42 eV; (+1/−1) at 1.72 eV. That puts (+2/+1) 2.54 eV and (+1/−1) 2.24 eV below HSE06's conduction-band bottom.", "At a charge of +2, it has 4 O at 1.62 to 1.66 Å, where Ti had 6 O at 1.82 to 2.22 Å (of which 2 O are now 2.48 Å away). At a charge of +1, with one unpaired electron and 77% of the atoms' spin on one Cr, it has 5 O at 1.69 to 2.42 Å, where Ti had 6 O at 1.82 to 2.22 Å (of which 1 O is now 2.42 Å away). At a charge of −1, with three unpaired electrons and 93% of the atoms' spin on one Cr, it has 6 O at 2.01 to 2.11 Å, where Ti had 6 O at 1.82 to 2.22 Å.", "The defect's own relaxation in DD-RSH-CAM gained 0.31 eV at +2, 0.17 eV at +1, 0.01 eV at 0 and 0.06 eV at −1.", "At a charge of +1 the defect can capture an electron from the conduction-band bottom, which frees 3.91 eV. Its luminescence isn't settled, since its levels aren't, so these numbers are only for information. The atoms then move, by 4.0 amu^½ Å in mass-weighted distance, and give 1.44 eV to phonons, so the emission peaks at 2.47 eV. Of that relaxation, 0.36 eV is the correction for the cell's size, mostly for the ions' polarisation beyond it. The motion and its forces are only those within the cell. By the forces that set off that motion, the phonons' mean energy is 81 meV, and so the Huang–Rhys factor is 18. That makes the band 0.80 eV wide at half its height in the cold, and 0.84 eV at 300 K. The two states' parabolas cross 1.1 eV up, which is the classical barrier to capture without light. Any error in DD-RSH-CAM's gap passes into these energies. This capture is at the level (+1/0), 1.28 eV above the valence-band top and 3.91 eV below the conduction-band bottom. That isn't among the levels above, since the state at a charge of 0 misses being stable by 0.01 eV where it comes nearest. In that state, with two unpaired electrons and 92% of the atoms' spin on one Cr, it has 6 O at 1.76 to 2.16 Å, where Ti had 6 O at 1.82 to 2.22 Å.", "At a charge of 0 at least one starting structure didn't settle, or moved atoms too far out for this cell, and is left out. Where Cr has a partly filled d or f shell, its levels are less sure, since its starting structures and spins come from semilocal functionals, and a hybrid too can misplace such a shell."]}, "run_times": ["HSE06 single point, with a search for lower states, in our DFT code, 2 runs (60 atoms): 247 to 483 s each on 8 vCPUs (AMD EPYC, Intel Xeon).", "HSE06 relaxation, with a search for lower states, in our DFT code, 5 runs (60 atoms): 240 to 2,085 s each on 8 vCPUs (AMD EPYC, Intel Xeon).", "HSE06 band edges of the host in our DFT code (5 atoms): 7 s on 16 vCPUs (AMD EPYC).", "HSE06 relaxation of the host's own cell in our DFT code (5 atoms): 13 s on 8 vCPUs (AMD EPYC).", "HSE06 band edges of the host in our DFT code (5 atoms): 16 s on 8 vCPUs (Intel Xeon).", "DD-RSH-CAM single point, with a search for lower states, in our DFT code, 2 runs (60 atoms): 341 to 715 s each on 8 vCPUs (AMD EPYC, Intel Xeon).", "DD-RSH-CAM relaxation, with a search for lower states, in our DFT code, 6 runs (60 atoms): 403 to 5,120 s each on 8 vCPUs (AMD EPYC, Intel Xeon).", "DD-RSH-CAM band edges of the host in our DFT code (5 atoms): 13 s on 16 vCPUs (AMD EPYC).", "DD-RSH-CAM relaxation of the host's own cell in our DFT code (5 atoms): 23 s on 8 vCPUs (AMD EPYC).", "DD-RSH-CAM band edges of the host in our DFT code (5 atoms): 83 s on 8 vCPUs (Intel Xeon)."]}